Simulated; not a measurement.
{"formula": "MgCuSi", "space_group": "C2/m", "property": "electric field gradients and quadrupole couplings", "method": {"name": "r²SCAN", "program": "dft", "known_error": "In our tests on 74 crystals, 83 quadrupole couplings of various elements lay typically 10% from the measured ones, and within 25% four times in five, though small ones can be far off."}, "notes": ["The gradients are for atoms at rest. Vzz is the tensor's principal value of largest size. A coupling is the size of eQVzz/h, for the isotope's tabulated quadrupole moment Q (Stone, IAEA, INDC(NDS)-0833, 2021)."], "caution": "Some of these results are doubtful; see the notes after them.", "structure": {"cell": {"a": 9.37, "b": 4.005, "c": 6.396, "beta": 130.16}, "sites": [["Mg", "4i", 0.0557, 0, 0.2954], ["Cu", "4i", 0.3253, 0, 0.891], ["Si", "4i", 0.3446, 0, 0.2885]], "relaxed_in": "r²SCAN", "starting_structure": "a calculated one from the Alexandria database"}, "values": {"sites": {"Mg": {"Vzz_1e21_V_per_m2": 0.52, "asymmetry": 0.67, "isotope": "25Mg", "quadrupole_coupling_size_MHz": 2.48, "highest_NQR_line_MHz": 0.694}, "Cu": {"Vzz_1e21_V_per_m2": -1.85, "asymmetry": 0.97, "isotope": "63Cu", "quadrupole_coupling_size_MHz": 9.85, "highest_NQR_line_MHz": 5.65}, "Si": {"Vzz_1e21_V_per_m2": 1.91, "asymmetry": 0.75}}}, "ground_state": {"method": "r²SCAN", "program": "dft", "energy_above_hull_meV_per_atom": 82, "magnetic_order": "none"}, "notes_on_the_results": {"notes": ["By Löwdin's projections, Cu's d orbitals hold 9.74 electrons, and dxy + dx²−y² − (dxz + dyz)/2 − dz² is −0.01, with z along the axis of Vzz. These counts move charge from anions to cations, so they compare only between sites with like neighbours, and to about 0.03 electron. A positive imbalance makes Vzz more positive, but uneven p orbitals, which aren't counted, often outweigh it.", "At Mg and Si, a coarser mesh of k-points may change the gradient by up to a quarter, or by 0.04 × 10²¹ V/m² where it is small.", "Where the asymmetry is near 1, Vzz's sign and axis say little.", "The remaining notes are on the crystal's structure and ground state.", "Another structure of this formula, one from Alexandria in space group P4/nmm, lies 43 meV per atom below the crystal."]}, "run_times": {"this_property": ["r²SCAN single point with electric field gradients, 2 runs (6 atoms): 14 s (2,160 k-points) and 24 s (4,400 k-points) on 16 vCPUs (Intel Xeon).", "r²SCAN single point (6 atoms, 1,008 k-points): 39 s on 4 vCPUs (Intel Xeon).", "Together these used 13 vCPU-minutes."]}}